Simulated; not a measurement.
{"formula": "LaCo2PaO6", "space_group": "R-3", "property": "refractive index and optical absorption", "method": {"name": "r²SCAN+U by independent particles, moved to HSE06's gap, without excitons, local fields, phonons or spin–orbit coupling", "program": "dft", "known_error": "We have no test on magnets, and in our tests on 54 other crystals with direct gaps over 1.2 eV, it missed the refractive index measured below the gap by 3% on average."}, "notes": ["Spin–orbit coupling, which is left out, narrows the band gap by an estimated 0.08 eV, and may move the onsets by as much.", "The onsets share the error of HSE06's gap. In our tests on 44 magnetic insulators of 3d metals, HSE06 missed the measured gap, mostly an edge of absorption, by 0.7 eV on average, and was usually too wide.", "The remaining notes are on the crystal's structure and ground state.", "Few compounds of Pa have been made, so a missing competing phase is likelier than usual.", "In our tests on oxides, the gap in r²SCAN with a U missed measured ones by 0.5 eV on average, and was about as often too wide as too narrow.", "r²SCAN+U can choose the wrong magnetic order, or give one to a crystal that really has none."], "caution": "The crystal's structure or ground state is in some doubt; see the notes after the results.", "structure": {"cell": {"a": 5.491, "c": 17.111}, "sites": [["La", "3a", 0, 0, 0], ["Co", "6c", 0, 0, 0.1859], ["Pa", "3b", 0, 0, 0.5], ["O", "18f", 0.0017, 0.316, 0.1007]], "relaxed_in": "r²SCAN+U (U = 2.3 eV on Co)", "starting_structure": "a calculated one from the Alexandria database"}, "values": {"refractive_index_at_long_wavelengths": 1.98, "electronic_permittivity": 3.93, "refractive_index_at_589_nm": 2.03, "refractive_index_at_589_nm_by_polarisation": {"across c": 2.04, "along c": 1.99}, "birefringence_at_long_wavelengths": 0.047, "birefringence_at_589_nm": 0.053, "abbe_number": 31, "onset_of_direct_absorption_at_1_per_μm_eV": 4.36, "onset_above_band_gap_eV": 0.31, "onset_of_direct_absorption_at_10_per_μm_eV": 4.93, "direct_absorption_at_589_nm_per_μm": 0, "efficiency_of_an_ideal_solar_cell_0.5_μm_thick_by_direct_absorption_percent": 0.0}, "ground_state": {"method": "r²SCAN+U", "program": "dft", "energy_above_hull_meV_per_atom": 156, "magnetic_order": "antiferromagnetic", "kind_of_order_is_decided_in_this_method": false}, "notes_on_the_results": {"notes": ["Every transition is moved up by 1.08 eV, which makes the least direct gap 4.04 eV, as in HSE06. That is also its band gap.", "The transition across r²SCAN+U's least direct gap is forbidden or nearly so: its Kane energy 2|p|²/m is under 0.01 eV. The first transition at that point whose mean Kane energy is 1 eV or more lies 2.66 eV higher.", "Direct absorption that is under 1 per μm, but can still matter in a thick piece, begins at the least direct gap of 4.04 eV.", "Some polarisation reaches 1 per μm at 4.28 eV, and at 4.37 eV all of them do, a spread of 0.09 eV. By axis, it is first reached at 4.37 eV across c and 4.28 eV along c.", "Up to 11 eV, the mean ε₂, smoothed by 0.1 eV, has peaks of 1.6 at 5.1 eV and 4.7 at 8.2 eV.", "In a magnet one shift for all transitions is crude, and those within an ion's own shell, which colour many such crystals, are missing. If p, d or f levels of Pa form a band edge, spin–orbit coupling mixes them, which can brighten a weak or forbidden transition, though not one that parity forbids, and can shrink the spread between polarisations. r²SCAN+U misplaces the f levels of La and Pa, so the transitions from or to them are unreliable.", "The remaining notes are on the crystal's structure and ground state.", "The magnetic order is undecided, since the lowest states are too close to rank with confidence.", "The gap depends on the order: in r²SCAN+U and on the same k-points, another state, with a net moment of 6.0 μB per formula unit, has a gap that is 0.14 eV narrower."]}, "run_times": {"this_property": ["HSE06 single point (20 atoms, 32 k-points, spin-polarised): 2.6 min on 16 vCPUs (Intel Xeon).", "r²SCAN+U single point with independent-particle optics, 2 runs (20 atoms, 196 k-points, spin-polarised): 59 s (1 k-point for the optics, 101 empty bands) and 59 min (131 empty bands, k·p interpolation between the k-points) on 16 vCPUs (Intel Xeon).", "Together these used 17 vCPU-hours."]}}